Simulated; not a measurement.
{"formula": "CaLaCrWO6", "space_group": "Pc", "property": "surface energy and band edges", "of": {"face": "(0 1 1)", "terminations": ["O, with LaO4 at 0.35 Å beneath it as cut", "2 Cr, with O at 0.79 Å beneath it as cut"]}, "method": {"name": "r²SCAN+U (U = 1 eV on Cr and 3 eV on W) on a slab", "program": "dft"}, "notes": ["The slab's two sides differ, so its energy and stress are their means, and any pair of numbers is in the order of the terminations.", "The slab is bare and stoichiometric. A learned potential (PET-OMat) chose its cut and starting positions, from which r²SCAN+U relaxed it, with its middle held.", "The values leave out spin–orbit coupling.", "The remaining notes are on the crystal's structure and ground state.", "The gap in r²SCAN+U may be too narrow, but a U on Mo or W can also open a gap in a crystal that is really a metal.", "The magnetic orders were compared without spin–orbit coupling, which is strong on W, and can change which is lowest.", "r²SCAN+U can choose the wrong magnetic order, or give one to a crystal that really has none."], "caution": "Some of these results are doubtful; see the notes after them.", "values": {"mean_surface_energy_J_per_m2": null, "ionisation_energy_eV": null, "electron_affinity_eV": null}, "structure": {"cell": {"a": 5.516, "b": 5.611, "c": 9.573, "beta": 125.83}, "sites": [["Ca", "2a", 0, 0.2012, 0], ["La", "2a", 0.4799, 0.288, 0.5045], ["Cr", "2a", 0.7369, 0.2498, 0.2512], ["W", "2a", 0.2386, 0.2502, 0.7524], ["O", "2a", 0.0652, 0.0363, 0.2915], ["O", "2a", 0.3999, 0.4574, 0.2082], ["O", "2a", 0.4893, 0.0309, 0.707], ["O", "2a", 0.5773, 0.2659, 1.003], ["O", "2a", 0.909, 0.227, 0.4996], ["O", "2a", 0.9831, 0.4636, 0.7997]], "relaxed_in": "r²SCAN+U (U = 1 eV on Cr and 3 eV on W)", "starting_structure": "a calculated one from the Alexandria database", "slab": {"atoms": 100, "thickness_A": 22.7, "surface_cell": {"a": 5.52, "b": 9.58, "gamma": 89.5}}}, "ground_state": {"method": "r²SCAN+U", "program": "dft", "energy_above_hull_meV_per_atom": 74, "magnetic_order": "ferrimagnetic"}, "notes_on_the_results": {"notes": ["Those differ slightly, which adds to the error of any difference between the runs, and can by itself fail a check.", "The slab, or the cell that it's set against, may not have kept the crystal's state of spins and orbitals, since the slab has under a quarter of that cell's gap. So its figures are unreliable, and none is given as a value.", "The cut breaks 11.4 Cr–O (1.96 to 2.02 Å), 9.5 La–O (2.43 to 3.16 Å) and 7.6 Ca–O (2.40 to 2.76 Å) bonds per nm², for the two new faces together.", "In the slab's middle, the orbitals that have a U started from the crystal's own filling. Near its faces they went on from a thinner slab's, which had started from that too. The free atoms were slightly shaken. Some or all of the outer Cr and W ions ended in another filling than the crystal's. The outer ions' other fillings weren't searched, and one may lie lower.", "The remaining notes are on the crystal's structure and ground state.", "The lowest calculated mixture of competing phases rests on the fitted energy of W, with which that metal's compounds are usually off by 0.1 eV for each of its atoms, and seldom by over 0.3. Alloys and other metal-rich compounds of W are left out in r²SCAN+U, and one of them might lower the mixture.", "In rougher runs, whose k-points may differ, another magnetic order lies only 2.5 meV per Cr or W atom above the one that is given, and has a gap in r²SCAN+U that is about 0.5 eV wider."], "on_the_method": {"known_error": "None applies, since it gives no value."}}, "run_times": {"this_property": ["The learned potential PET-OMat, first guess at the structure, which DFT may not use (20 atoms): 13 s on 4 vCPUs (Intel Xeon).", "The learned potential PET-OMat, screening and relaxations of candidate slabs, 4 runs (at most 96 atoms): from 84 s (1 face) to 5.3 min (14 faces) on 16 vCPUs, summing to 11 min.", "r²SCAN+U single point, 22 runs (spin-polarised): from 14 s (20 atoms, 60 k-points) to 48 min (60 atoms, 100 k-points, cell with vacuum) on 16 vCPUs, summing to 2.1 h.", "r²SCAN+U single point, 2 runs (100 atoms, 60 k-points, spin-polarised, cell with vacuum): 23 to 24 min each on 32 vCPUs (Intel Xeon).", "r²SCAN+U single point, 2 runs (spin-polarised, cell with vacuum): 2.2 h (60 atoms, 100 k-points) and 3.4 h (100 atoms, 60 k-points) on 32 vCPUs (Intel Xeon).", "r²SCAN+U single point (100 atoms, 12 k-points, spin-polarised, cell with vacuum): 52 min on 16 vCPUs (AMD EPYC).", "r²SCAN+U relaxation in a fixed cell, 12 runs (spin-polarised): from 53 s (20 atoms, 60 k-points, 6 steps) to 14 min (60 atoms, 28 k-points, cell with vacuum, 6 steps) on 16 vCPUs (Intel Xeon), summing to 57 min.", "r²SCAN+U relaxation in a fixed cell (100 atoms, 28 k-points, spin-polarised, cell with vacuum, 11 steps): 46 min on 32 vCPUs (Intel Xeon).", "r²SCAN+U single point with band energies, 2 runs (60 atoms, bands at 29 k-points, spin-polarised, cell with vacuum): 2.1 min (12 k-points) and 6.8 min (20 k-points) on 16 vCPUs.", "r²SCAN+U single point with band energies (20 atoms, 36 k-points, bands at 1 k-point, spin-polarised): 22 s on 4 vCPUs (Intel Xeon).", "HSE06 single point with band energies, 2 runs (20 atoms, 36 k-points, bands at 4 k-points, spin-polarised): 83 s to 1.9 min each on 16 vCPUs (Intel Xeon).", "PBEsol+U single point, 2 runs (20 atoms, 12 k-points, spin-polarised): 16 to 18 s each on 4 vCPUs (AMD EPYC).", "PBEsol+U search for the lowest filling of the orbitals (20 atoms, 12 k-points, spin-polarised, light settings): 2.3 min on 4 vCPUs (AMD EPYC).", "HSE06 single point, 2 runs (40 atoms, spin-polarised, cell with vacuum): 53 min (9 k-points) and 70 min (6 k-points) on 16 vCPUs (Intel Xeon).", "HSE06 single point, unfinished (60 atoms, 12 k-points, spin-polarised, cell with vacuum): 20 h on 16 vCPUs (Intel Xeon).", "Together these used 649 vCPU-hours.", "These runs were for 7 cuts of its faces together."]}}